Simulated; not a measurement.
{"property": "capture of carriers at a defect's level", "host": "α-quartz SiO₂", "formula": "SiO2", "space_group": "P3_221", "defect": "Ga on a site of Si next to S on a site of O", "symbol": "Ga_Si–S_O", "level": "(+2/+1)", "method": "Every value is calculated by DFT, and not measured, in our plane-wave PAW DFT code. Each is under its method's name: the screened hybrid HSE06; DD-r²SCAN, which is r²SCAN with a share of 1/ε∞ = 0.417 of unscreened exact exchange; the middle-range hybrid HISS; or plain r²SCAN, whose gap is too narrow. The cell has 144 sites, on r²SCAN's lattice, with one mean-value k-point and smooth cutoffs centred on 510 eV (HSE06 and HISS) and 540 eV (DD-r²SCAN and r²SCAN). Each charge's start came from a search of many sites, shapes and spins in r²SCAN and HSE06, on an earlier build. HSE06 relaxed those starts. To find two states that a downhill path joins, one charge's structure is then given the other charge and relaxed. Each method relaxed both states at those spins, and followed each along the line through the minima, with closed shells kept unpolarised. Lower electronic states were searched for at both minima's structures, and not at the other points. The points take a looser SCF tolerance than the default, which moved a test's energy by under 0.2 meV. Where the carrier leaves its orbital on the defect, the difference of the two curves is extended as a straight line. Levels have Kumagai and Oba's correction (Phys. Rev. B 89, 195205), and count from that method's own band edges. The ions beyond the cell are added, as a second vibration that a point charge displaces, to the relaxation energies, Huang–Rhys factors, light, barriers and cross-sections. Cross-sections follow Alkauskas, Yan and Van de Walle (Phys. Rev. B 90, 075202), on each method's anharmonic curves. All take HSE06's electron–phonon coupling with the bands within 26 meV of the edge, uncorrected for the cell's charge, and a point charge's Sommerfeld factor at HSE06's harmonic mean mass. That analysis is by our own code. There is no spin–orbit coupling, dispersion term, vibrational entropy or narrowing of the gap by vibrations.", "lab_check": {"result": "This kind missed most of the marks that were set before it was compared with measurements. Only its levels passed. The figures are HSE06's, mostly for Si, Ge and GaN, and no gate oxide or silicon nitride was checked.", "levels": "Passed in HSE06 and DD-r²SCAN, and missed in the other two. 55 of 57 were found, and missed by 0.13 eV on average (10% of the gap), and by up to 0.67. DD-r²SCAN's missed by 0.13, HISS's by 0.18 and r²SCAN's by 0.28. Differences within a host missed by 0.14 eV, which is 90% of their mean size, though those over 0.2 eV had the right sign in 93% of pairs. The only three in oxides (Ga₂O₃ and ZnO) were all about 0.4 eV too shallow (34 to 71% of their depth). HSE06's gaps of GaN and AlN are 8% too narrow, and the other hybrids' 5 to 16% too wide. Oxides' gaps may be further off.", "relaxation_energies": "Missed. 20 were too large by 0.17 eV on average (53% of the measured mean), as an offset and not a factor, and the other hybrids' were larger still. In GaN about 0.07 eV of that comes from how the measured ones are defined. Changes within a host were good to 28%, and those over 0.1 eV had the right sign in 96% of pairs. Ten phonon energies were 37% too low, largely as they leave out the ions beyond the cell.", "light": "Missed. All 16 energies were too low, by 0.45 eV on average (17%; DD-r²SCAN's missed by 12% and HISS's by 11%) and by up to 1.3 in ZnO, though changes over 0.2 eV within a host all had the right sign. Ten widths in GaN were within 11% on average, but their order was unreliable.", "cross_sections": "Missed badly. 30 of 44 got a value. The 16 that release under three times their relaxation energy were off by a median factor of 10, and by up to 10⁵. The other 14 were off by a median factor of about 6,000, and by up to 10¹⁰ or more, nearly all too low, as were all 7 at attractive centres.", "barriers": "Missed. The cross-sections' own had a value for only 11, which missed by 0.02 eV on average, or as much as their size. Of the 16 classical barriers on the curves, 8 were under 0.1 eV, and the rest were 0.12 to 2.3 eV. So a high barrier or a small cross-section here doesn't show that the real capture is slow."}, "known_error": "A random sample, of 69 levels of 25 defects, was repeated in HSE06 in a cell about twice as large, at one k-point. In gaps over 2 eV the levels moved by 0.3% of the gap on average, the relaxation energies by 1.5% of their mean and the barriers by 5% of theirs. In narrower gaps those were 1.3%, 7% and 27%, the last mostly in a few cases. Cross-sections typically moved under twofold, but at worst by over 10⁵ (in Ge). By the later, fuller set of those repeats, about one in nine distances between the minima, and one in seven Huang–Rhys factors, moved by 10% or more. Searching 26 crossings in all coordinates changed their barriers by about 20% of their mean, and lowered 5 by over 0.1 eV. In a small cell, VASP's HSE06 repeated 172 sums of the two relaxation energies to 0.3% of their mean in the wider gaps, and to 0.5% in the narrower. In one more it ended in another electronic state, and was 55% higher. A barrier that rests on an extended curve is rough. Searching 61 defects again, with three times the random moves, found a lower state at 7 of their 183 stable charges (4%).", "definitions": "Q is the mass-weighted distance along the straight line from the higher charge's minimum (x = 0) to the lower's (x = 1). A charge's relaxation energy is its energy at the other's structure above its own minimum. Its phonon energy is from the cell's curvature along Q about that minimum, and its Huang–Rhys factor counts the phonons in its relaxation. A barrier on the curves is the least classical energy at which the two states meet, with the carrier at its band's edge. Tunnelling or a crossing off the line can make a real activation energy far lower, and a repulsive centre's field adds to it. Marcus's is (released − λ)²/4λ, for the mean relaxation energy λ, where the two are within twofold. A capture is inverted if it releases more than the final charge's relaxation energy. Light's energies are vertical ones, between the level and that band's edge. They're given where they lie in the gap and both charges keep the carrier on the defect, and don't show that it glows. A width is at half height, for a Gaussian. It takes one vibration along the line for all those in the cell, and so is narrower than they would give wherever soft and stiff ones both take part. A cross-section is for direct capture by many phonons alone, into one final structure, and is the coefficient over √(3kT/m), with the density-of-states mass. It leaves out capture through excited or hydrogen-like states, other vibrations, Auger capture and light, so a real one can be far larger. The carrier is taken to be in its band, though many oxides trap holes by themselves. A host's atom between the sites, with an empty site beside it, has sometimes just swung aside by about 1 Å, with its bonds whole. A small v is a vacancy.", "notes_with_values_in_HSE06_unless_they_name_another_method": ["Some of these results are doubtful; see the notes after them."], "band_gap_eV": {"HSE06": 7.82, "DD-r²SCAN": 10.58, "HISS": 8.97, "r²SCAN": 6.61}, "level_above_valence_band_eV": {"HSE06": 2.04, "DD-r²SCAN": 3.7, "HISS": 2.67, "r²SCAN": 1.22}, "distance_between_the_minima_u½Å": {"HSE06": 3.81, "DD-r²SCAN": 4.11, "HISS": 3.96, "r²SCAN": 3.8}, "longest_move_of_an_atom_Å": {"HSE06": 0.38, "DD-r²SCAN": 0.4, "HISS": 0.39, "r²SCAN": 0.38}, "part_of_each_relaxation_energy_from_ions_beyond_the_cell_eV": 0.33, "states": [{"charge": 2, "net_spin_μB": 1, "structure_in_HSE06": "One S lies between the sites, with 1 O at 1.58 Å and 1 Si at 2.36 Å. One Ga lies between the sites, with 4 O at 1.74 to 2.01 Å. A 4-fold site of Si is empty, 1.55 Å from the S and 2.16 Å from the Ga. A 2-fold site of O is empty, 1.02 Å from the S and 3.36 Å from the Ga. The two empty sites are 1.62 Å apart. Those two atoms are 3.60 Å apart.", "relaxation_energy_eV": {"HSE06": 1.39, "DD-r²SCAN": 1.49, "HISS": 1.46, "r²SCAN": 1.31}, "phonon_energy_meV": {"HSE06": 26, "DD-r²SCAN": 25, "HISS": 25, "r²SCAN": 25}, "Huang_Rhys_factor": {"HSE06": 44.0, "DD-r²SCAN": 50.0, "HISS": 47.0, "r²SCAN": 41.0}}, {"charge": 1, "net_spin_μB": 0, "structure_in_HSE06": "One S lies 0.76 Å from a 2-fold site of O, with 1 O at 1.68 Å and 1 Si at 2.18 Å. One Ga lies between the sites, with 4 O at 1.72 to 2.09 Å. A 4-fold site of Si is empty, 1.32 Å from the S and 2.07 Å from the Ga. Those two atoms are 3.20 Å apart.", "relaxation_energy_eV": {"HSE06": 1.36, "DD-r²SCAN": 1.44, "HISS": 1.42, "r²SCAN": 1.32}, "phonon_energy_meV": {"HSE06": 26, "DD-r²SCAN": 25, "HISS": 26, "r²SCAN": 25}, "Huang_Rhys_factor": {"HSE06": 42.0, "DD-r²SCAN": 46.0, "HISS": 45.0, "r²SCAN": 42.0}}], "electron_capture": {"reaction": "Ga_Si–S_O(+2) + e⁻ → Ga_Si–S_O(+1)", "centre": "attractive", "energy_released_eV": {"HSE06": 5.78, "DD-r²SCAN": 6.88, "HISS": 6.3, "r²SCAN": 5.38}, "barrier_rests_on_an_extended_curve_in": "r²SCAN", "barrier_on_the_curves_eV": {"HSE06": "over 2.5", "DD-r²SCAN": "over 2.5", "HISS": "over 2.5", "r²SCAN": "over 2.5"}, "Marcus's_barrier_eV": {"HSE06": "over 2.5", "DD-r²SCAN": "over 2.5", "HISS": "over 2.5", "r²SCAN": "over 2.5"}, "emitted_light_eV": {"HSE06": 4.43, "DD-r²SCAN": 5.44, "HISS": 4.88, "r²SCAN": 4.07}, "its_width_at_0_K_eV": {"HSE06": 0.59, "DD-r²SCAN": 0.59, "HISS": 0.59, "r²SCAN": 0.59}, "absorbed_light_that_frees_the_carrier_eV": {"HSE06": 7.17, "DD-r²SCAN": 8.37, "HISS": 7.76}, "doubts_on_the_cross_section": "In HSE06 the capture releases over three times its relaxation energy, where one vibration gives far too little, and other routes usually take over. An attractive centre often captures much faster through its hydrogen-like states.", "direct_multiphonon_cross_section_at_300_K_cm²": {"HSE06": "under 1e-24", "DD-r²SCAN": "under 1e-24", "HISS": "under 1e-24", "r²SCAN": "under 1e-24"}, "in_HSE06": {"coupling_eV_per_u½Å": 0.021, "coupling_taken_at": "Ga_Si–S_O(+1)", "Sommerfeld_factor_at_300_K": 51.0}}, "hole_capture": {"reaction": "Ga_Si–S_O(+1) + h⁺ → Ga_Si–S_O(+2)", "centre": "repulsive", "energy_released_eV": {"HSE06": 2.04, "DD-r²SCAN": 3.7, "HISS": 2.67, "r²SCAN": 1.22}, "barrier_on_the_curves_eV": {"HSE06": 0.09, "r²SCAN": 0.0}, "Marcus's_barrier_eV": {"HSE06": 0.08, "DD-r²SCAN": 0.86, "HISS": 0.26, "r²SCAN": 0.0}, "emitted_light_eV": {"HSE06": 0.65, "DD-r²SCAN": 2.21, "HISS": 1.21}, "its_width_at_0_K_eV": {"DD-r²SCAN": 0.61, "HISS": 0.61}, "absorbed_light_that_frees_the_carrier_eV": {"HSE06": 3.4, "DD-r²SCAN": 5.14, "HISS": 4.1, "r²SCAN": 2.54}, "doubts_on_the_cross_section": "A point charge overstates the repulsion of so heavy or weakly screened a carrier.", "direct_multiphonon_cross_section_at_300_K_cm²": {"HSE06": "under 1e-24", "DD-r²SCAN": "under 1e-24", "HISS": "under 1e-24", "r²SCAN": 2.5e-24}, "in_HSE06": {"coupling_eV_per_u½Å": 0.01, "coupling_taken_at": "Ga_Si–S_O(+2)", "Sommerfeld_factor_at_300_K": 4.2e-10}}, "agreement_between_methods": {"the_level_lies": {"in the gap's lower half": "HSE06, DD-r²SCAN, HISS and r²SCAN"}, "the_lower_barrier_on_the_curves_is": {"the hole's": "HSE06, DD-r²SCAN, HISS and r²SCAN"}, "the_electron's_capture_is": {"inverted": "HSE06, DD-r²SCAN, HISS and r²SCAN"}, "the_hole's_capture_is": {"inverted": "HSE06, DD-r²SCAN and HISS", "not inverted": "r²SCAN"}, "range_of_λ_among_the_hybrids_as_percent_of_its_mean": 6}, "atoms_in_HSE06": {"orbital_that_takes_the_carrier": "By Löwdin's projections at x = 0.5 and one k-point, which can make like atoms differ, it has 70% on S1 (mostly p) and 16% on O1 (mostly p), and 0% on the half of the atoms that is furthest from the defect.", "bonds_and_near_distances_that_change_most_Å_from_+2_to_+1": ["Si1–S1 2.356 → 2.179", "O1–S1 1.577 → 1.679", "O4–Ga1 2.003 → 2.088", "Si2–O1 1.741 → 1.660", "Si1–O6 1.593 → 1.627", "Si2–O7 1.593 → 1.619"], "columns": "atom | place at x = 0, in Å from the defect's middle | move to x = 1, in Å | moments at x = 0 and 1, in μB | Bader charges likewise", "nearest_atoms": ["S1 | -0.41 -1.30 0.24 | 0.05 0.35 0.11 | 0.67 0.00 | 0.61 -0.11", "Ga1 | 1.20 1.84 -0.46 | -0.02 -0.10 0.02 | 0.01 0.00 | 2.04 2.04", "O1 | -0.26 -1.36 -1.32 | -0.02 0.04 0.05 | 0.17 0.00 | -1.36 -1.40", "Si1 | -2.39 -0.43 1.18 | 0.06 -0.06 -0.01 | 0.02 0.00 | 3.21 3.21", "O2 | -0.42 1.62 -1.06 | 0.04 0.14 -0.09 | 0.01 0.00 | -1.49 -1.50", "O3 | 1.82 0.35 0.21 | 0.34 0.05 -0.14 | 0.04 0.00 | -1.48 -1.49", "O4 | 2.59 2.90 -1.44 | 0.02 -0.02 0.00 | 0.00 0.00 | -1.61 -1.63", "O5 | 1.43 3.57 0.54 | -0.02 -0.07 0.01 | 0.00 0.00 | -1.62 -1.62", "O6 | -2.01 0.70 2.24 | -0.08 -0.05 0.07 | 0.00 0.00 | -1.66 -1.67", "Si2 | 0.95 -2.32 -2.13 | -0.09 0.06 0.09 | 0.01 0.00 | 3.34 3.34", "O7 | 1.77 -1.46 -3.20 | -0.04 0.00 0.04 | 0.00 0.00 | -1.67 -1.67"]}, "curves_in_HSE06": {"columns": "x | Q in u½Å | the cell's energy in eV above its own minimum, of Ga_Si–S_O(+2) | of Ga_Si–S_O(+1). Brackets mark a point that the curve leaves out, as one charge's electrons are changing their state there or before it, and a dash one that wasn't obtained.", "points": ["-1.40 | -5.33 | 2.611 | 5.761", "-1.05 | -3.99 | 1.413 | 4.159", "-0.70 | -2.68 | 0.615 | 2.878", "-0.36 | -1.35 | 0.151 | 1.841", "0.00 | 0.00 | 0.000 | 1.027", "0.25 | 0.95 | 0.070 | 0.593", "0.50 | 1.91 | 0.274 | 0.272", "0.75 | 2.86 | 0.605 | 0.070", "1.00 | 3.81 | 1.058 | 0.000", "1.36 | 5.17 | 1.906 | 0.156", "1.69 | 6.45 | 2.915 | 0.617", "2.03 | 7.73 | (4.068) | 1.413", "2.37 | 9.04 | – | 2.609"]}, "host_crystal": {"primitive_cell_Å": ["4.9192 0.0000 0.0000", "-2.4596 4.2602 0.0000", "0.0000 0.0000 5.4160"], "supercell_matrix": [[-2, 1, 0], [-2, -3, 0], [2, 1, 2]], "nearest_image_Å": 13, "means_over_directions_in_r²SCAN": {"optical_permittivity": 2.4, "static_permittivity": 4.5, "mean_longitudinal_optical_phonon_meV": 124}, "masses_of_one_band_and_valley_in_HSE06": {"electron": {"density_of_states": 0.49, "harmonic_mean": 0.49}, "hole": {"density_of_states": 4.2, "harmonic_mean": 3.0}}}, "notes_on_the_results": {"notes_with_values_in_HSE06_unless_they_name_another_method": ["In Ga_Si–S_O(+2), S has left its site.", "In Ga_Si–S_O(+2), Ga has left its site.", "This Ga_Si–S_O(+1) lies 0.64 eV above the lowest that was found at that charge, and so is metastable. The level between the two charges' lowest states is at 1.39 eV from the valence band's edge.", "In Ga_Si–S_O(+1), Ga has left its site.", "A level that involves a strongly relaxed state can depend on the cell. "]}, "run_times": ["HSE06 relaxation and search for lower electronic states in our DFT code, 4 runs (144 atoms): 20 to 28 s each on one H100.", "HSE06 in our DFT code: both charges' relaxations, the points of both curves, and the searches for lower electronic states (144 atoms): 143 s on one H100.", "HSE06 relaxation of the perfect supercell, and band edges in the primitive cell, in our DFT code (144 atoms): 15 s on one H200.", "HSE06 electron–phonon couplings with the band edges in our DFT code (144 atoms): 115 s on one H100.", "DD-r²SCAN in our DFT code: both charges' relaxations, the points of both curves, and the searches for lower electronic states (144 atoms): 193 s on one H100.", "DD-r²SCAN relaxation of the perfect supercell, and band edges in the primitive cell, in our DFT code (144 atoms): 14 s on one H200.", "HISS in our DFT code: both charges' relaxations, the points of both curves, and the searches for lower electronic states (144 atoms): 188 s on one H100.", "HISS relaxation of the perfect supercell, and band edges in the primitive cell, in our DFT code (144 atoms): 24 s on one H200.", "r²SCAN in our DFT code: both charges' relaxations, the points of both curves, and the searches for lower electronic states (144 atoms): 531 s on 32 vCPUs (AMD EPYC 9755).", "r²SCAN relaxation of the perfect supercell, and band edges in the primitive cell, in our DFT code (144 atoms): 10 s on 32 vCPUs (AMD EPYC)."]}